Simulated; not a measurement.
{"formula": "CsVCl3", "space_group": "P6_3/mmc", "property": "electronic permittivity and Born charges", "method": {"name": "HSE06 perturbation theory, with the ions held, on the structure from r²SCAN+U+rVV10 (U = 1 eV on V), in its magnetic order and averaged over that order's domains", "program": "dft", "known_error": "In our tests of HSE06 on 15 magnetic insulators, beside four in which it gave no value or didn't finish, the electronic permittivity was typically 6% from the measured one, and no crystal's mean error was much over 10%, except in two compounds of Eu, whose values were 20 and 51% too high."}, "notes": ["The indices and the reflectance, at normal incidence, hold well below the gap and above the vibrations, and the polarisability is by Clausius and Mossotti's relation. A single permittivity is a mean over directions, and the single index and the reflectance follow from the mean electronic permittivity. The principal indices are listed lowest first, and the birefringence is their spread.", "Tensors have x along a and y in the plane of a and b, and a Born tensor is that of the atom at its site's listed position, with a row for each direction of the field.", "The structure's stability wasn't tested in HSE06.", "The remaining notes are on the crystal's structure and ground state.", "In our tests on five chlorides and bromides, the gap in r²SCAN with a U was up to 1.5 eV too narrow.", "r²SCAN+U+rVV10 can choose the wrong magnetic order, or give one to a crystal that really has none."], "caution": "Some of these results are doubtful; see the notes after them.", "values": {"electronic_permittivity": 2.99, "refractive_index": 1.73, "principal_refractive_indices": [1.694, 1.694, 1.798], "birefringence": 0.104, "reflectance_below_the_gap": 0.071, "electronic_polarisability_Å3_per_formula_unit": 12.8, "electronic_permittivity_tensor": [[2.87, 0, 0], [0, 2.87, 0], [0, 0, 3.23]], "born_charges_e": [{"site": "Cs", "mean": 1.41, "tensor": [[1.47, 0, 0], [0, 1.47, 0], [0, 0, 1.29]]}, {"site": "V", "mean": 1.6, "tensor": [[1.34, 0, 0], [0, 1.34, 0], [0, 0, 2.12]]}, {"site": "Cl", "mean": -1.0, "tensor": [[-0.68, 0, 0], [0, -1.19, 0], [0, 0, -1.14]]}]}, "structure": {"cell": {"a": 7.182, "c": 6.005}, "sites": [["Cs", "2c", "1/3", "2/3", 0.25], ["V", "2a", 0, 0, 0], ["Cl", "6h", 0.8404, 0.6808, 0.25]], "relaxed_in": "r²SCAN+U+rVV10 (U = 1 eV on V)", "starting_structure": "a measured one from the Crystallography Open Database"}, "ground_state": {"method": "r²SCAN+U+rVV10", "program": "dft", "energy_above_hull_meV_per_atom": 0, "magnetic_order": "antiferromagnetic"}, "notes_on_the_results": {"notes": ["Those differ slightly, which adds to the error of any difference between the runs, and can by itself fail a check.", "The field's k-mesh was a little too coarse. So HSE06's response is corrected by half of the change that PBEsol+U shows from that mesh to a converged one, since HSE06's electronic permittivity changed by about that share in our tests. Uncorrected, the mean electronic permittivity is 2.98.", "The remaining notes are on the crystal's structure and ground state.", "An estimate puts this formula's other structure higher. It rests on a stored DFT result in the DFT code's r²SCAN+U, shifted by a fit to the scale of the DFT code's r²SCAN+U+rVV10. Only the shift depends on a structure that a learned potential relaxed."]}, "run_times": {"this_property": ["HSE06 single point (20 atoms, 6 k-points, spin-polarised): 10 s on 16 vCPUs (AMD EPYC).", "HSE06 DFPT permittivity and Born charges with their ground state (20 atoms, 6 k-points, spin-polarised): 19 min on 32 vCPUs (Intel Xeon).", "PBEsol+U single point (20 atoms, 16 k-points, spin-polarised): 18 s on 4 vCPUs (AMD EPYC).", "PBEsol+U single point (20 atoms, 72 k-points, spin-polarised): 11 s on 16 vCPUs (Intel Xeon).", "PBEsol+U single point with band energies, 2 runs (20 atoms, 72 k-points, spin-polarised): 15 s (bands at 58 k-points) and 26 s (bands at 29 k-points) on 16 vCPUs.", "PBEsol+U DFPT permittivity and Born charges with their ground state (20 atoms, 6 k-points, spin-polarised): 96 s on 16 vCPUs (Intel Xeon).", "PBEsol+U DFPT permittivity and Born charges with their ground state (20 atoms, 16 k-points, further k-points of its own for the field's response, spin-polarised): 35 s on 16 vCPUs (Intel Xeon).", "Together these used 11 vCPU-hours."]}}